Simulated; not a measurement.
{"formula": "Sr3Rh4Ga2", "space_group": "C2/m", "property": "relaxed structure and formation energy", "method": {"name": "r²SCAN", "program": "dft", "known_error": "On alloys and other crystals with few anions or none in our tests, it missed measured formation enthalpies by 0.05 eV per atom and volumes by 1.5% on average. Its competing phases and elements may have used any of our builds. Put on one zero, their energies agreed within 0.13 meV per atom in nine of ten, but about one magnetic run in fifty ended in another state."}, "notes": ["A learned potential took the relaxation's first steps, and DFT finished it. No distortion of lower symmetry was looked for, except any that an order of spins or orbitals brings, so the crystal may be unstable against one.", "The hull is built from a list of measured and predicted phases of these elements, in the same method. Most of those were relaxed by a learned potential and then loosely by DFT, which in a few left the potential's cell as it was.", "In our tests the cohesive energies of 22 transition metals missed by 0.4 eV per atom on average, and a compound carries its elements' errors in proportion.", "The states at the Fermi level are averaged over about 0.1 eV.", "A label such as Sr1 counts that element's sites, in the structure's order.", "The formation energy is relative to fcc Sr (ferromagnetic in r²SCAN, unlike the real metal; the moments lower that metal by about 8 meV per Sr atom), fcc Rh and α-Ga.", "Our list of phases has no other structure of this formula, so none was compared."], "structure": {"cell": {"a": 11.089, "b": 4.166, "c": 8.801, "beta": 100.73}, "sites": [["Sr", "2a", 0, 0, 0], ["Sr", "4i", 0.3729, 0, 0.6242], ["Rh", "4i", 0.083, 0, 0.6341], ["Rh", "4i", 0.257, 0, 0.9146], ["Ga", "4i", 0.3295, 0, 0.221]], "relaxed_in": "r²SCAN", "before_relaxation": {"source": "a calculated one from the Alexandria database", "space_group": "C2/m", "cell": {"a": 11.118, "b": 4.218, "c": 8.865, "beta": 100.67}, "sites": [["Sr", "2a", 0, 0, 0], ["Sr", "4i", 0.3733, 0, 0.6235], ["Rh", "4i", 0.0837, 0, 0.6339], ["Rh", "4i", 0.2588, 0, 0.9141], ["Ga", "4i", 0.3286, 0, 0.2204]]}}, "values": {"formation_energy_eV_per_atom": -0.529, "energy_above_hull_meV_per_atom": 32, "cohesive_energy_eV_per_atom": 4.18, "band_gap_eV": 0.0, "states_at_fermi_level_per_eV_per_atom": 0.5, "unenhanced_sommerfeld_coefficient_mJ_per_K2_per_mol_of_atoms": 1.18, "density_g_per_cm3": 6.77, "volume_Å3_per_atom": 22.19, "magnetic_order": "none", "dimensions_of_bonding": 3, "is_polar": false, "nearest_neighbours_Å": {"Rh–Ga": 2.5, "Sr–Rh": 3.07}, "neighbours": {"Sr1": "8 Rh (2 at 3.08, 4 at 3.38 and 2 at 3.51 Å), 6 Ga (4 at 3.61 and 2 at 3.81 Å) and 4 Sr at 3.94 Å", "Sr2": "6 Rh at 3.07 to 3.23 Å, 4 Ga (1 at 3.33, 1 at 3.49 and 2 at 3.52 Å) and 5 Sr (2 at 3.78, 1 at 3.88 and 2 at 3.94 Å)", "Rh1": "2 Ga at 2.54 Å, 2 Rh at 2.71 and 2.84 Å and 6 Sr at 3.11 to 3.51 Å", "Rh2": "3 Ga (2 at 2.50 and 1 at 2.67 Å), 3 Rh (2 at 2.59 and 1 at 2.84 Å) and 4 Sr (1 at 3.07, 1 at 3.08 and 2 at 3.38 Å)", "Ga": "5 Rh (2 at 2.50, 2 at 2.54 and 1 at 2.67 Å) and 7 Sr at 3.33 to 3.81 Å"}, "lowest_mixture_of_other_formulas": [{"formula": "Sr2Rh2Ga", "space_group": "C2/c", "share_of_atoms": 0.625, "formation_energy_eV_per_atom": -0.53, "structure_is_from": "OQMD"}, {"formula": "Sr5Rh12Ga7", "space_group": "R-3m", "share_of_atoms": 0.333, "formation_energy_eV_per_atom": -0.654, "structure_is_by_analogy": true}, {"formula": "SrRh2", "space_group": "Fd-3m", "share_of_atoms": 0.042, "formation_energy_eV_per_atom": -0.278, "structure_is_from": "the Materials Project"}], "energy_above_that_mixture_meV_per_atom": 32}, "notes_on_the_results": {"notes": ["The relaxed crystal is itself among the listed phases, one from Alexandria.", "No lower state came from starting with parallel or opposed spins."]}, "run_times": {"relaxation_and_ground_state": ["The learned potential PET-MAD, first guess at the structure, which DFT may not use (9 atoms): 17 s on 4 vCPUs (AMD EPYC).", "r²SCAN single point, 3 runs (9 atoms): from 8 s (200 k-points, light settings) to 15 s (48 k-points, spin-polarised) on 4 vCPUs (AMD EPYC), summing to 37 s.", "r²SCAN single point, 9 runs: from 7 s (9 atoms, 200 k-points, spin-polarised, light settings) to 17 s (18 atoms, 96 k-points, spin-polarised, light settings) on 16 vCPUs (AMD EPYC), summing to 1.7 min.", "r²SCAN relaxation (9 atoms, 200 k-points, 7 steps): 14 s on 16 vCPUs (AMD EPYC).", "r²SCAN single point with band energies (9 atoms, 240 k-points, bands at 347 k-points): 27 s on 16 vCPUs (AMD EPYC).", "Together these used 42 vCPU-minutes."]}}